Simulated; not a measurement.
{"formula": "Ti4SnSiC2", "space_group": "P-6m2", "property": "electric field gradients and quadrupole couplings", "method": {"name": "r²SCAN", "program": "dft", "known_error": "In our tests on 74 crystals, 83 quadrupole couplings of various elements lay typically 10% from the measured ones, and within 25% four times in five, though small ones can be far off."}, "notes": ["The gradients are for atoms at rest. Vzz is the tensor's principal value of largest size. A coupling is the size of eQVzz/h, for the isotope's tabulated quadrupole moment Q (Stone, IAEA, INDC(NDS)-0833, 2021). A site's number counts its element's sites in the structure's order.", "Spin–orbit coupling is left out, which can move the gradients at and beside Sn. In our tests it moved some heavy elements' by next to nothing, and Bi's in Bi₂Se₃ by over half."], "caution": "Some of these results are doubtful; see the notes after them.", "values": {"sites": {"Ti1": {"Vzz_1e21_V_per_m2": 0.83, "asymmetry": 0.0, "Vzz_axis": "along c", "isotope": "49Ti", "quadrupole_coupling_size_MHz": 4.93, "highest_NQR_line_MHz": 1.06}, "Ti2": {"Vzz_1e21_V_per_m2": 2.4, "asymmetry": 0.0, "Vzz_axis": "along c", "isotope": "49Ti", "quadrupole_coupling_size_MHz": 14.4, "highest_NQR_line_MHz": 3.08}, "Sn": {"Vzz_1e21_V_per_m2": -29.1, "asymmetry": 0.0}, "Si": {"Vzz_1e21_V_per_m2": -8.46, "asymmetry": 0.0}, "C": {"Vzz_1e21_V_per_m2": 0.18, "asymmetry": 0.0}}}, "structure": {"cell": {"a": 3.108, "c": 13.261}, "sites": [["Ti", "2g", 0, 0, 0.3491], ["Ti", "2h", "1/3", "2/3", 0.1764], ["Sn", "1a", 0, 0, 0], ["Si", "1d", "1/3", "2/3", 0.5], ["C", "2i", "2/3", "1/3", 0.261]], "relaxed_in": "r²SCAN", "starting_structure": "a calculated one from the Open Quantum Materials Database"}, "ground_state": {"method": "r²SCAN", "program": "dft", "energy_above_hull_meV_per_atom": 48, "magnetic_order": "none"}, "notes_on_the_results": {"notes": ["At Sn, Si and C, a coarser mesh of k-points may change the gradient by up to a quarter, or by 0.04 × 10²¹ V/m² where it is small."]}, "run_times": {"this_property": ["r²SCAN single point with electric field gradients (8 atoms, 4,732 k-points): 13 s on 16 vCPUs (AMD EPYC).", "r²SCAN single point with electric field gradients (8 atoms, 2,000 k-points): 25 s on 4 vCPUs (AMD EPYC).", "Together these used 5.1 vCPU-minutes."]}}